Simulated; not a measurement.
{"formula": "Ca3Ce2ZrP6", "space_group": "C2/m", "property": "spin–orbit splittings at the band edges", "method": {"name": "r²SCAN with spin–orbit coupling", "program": "dft", "known_error": "In our tests on 11 semiconductors with no atom heavier than tellurium, r²SCAN's split-off energies were typically 5% under the measured ones (in Carrier and Wei, arXiv:cond-mat/0403409), while its gaps are usually too narrow, and its spin splittings have had only one test against measurement (Sakano et al., arXiv:1205.3005)."}, "notes": ["The bands, and so the gap, were made self-consistent with spin–orbit coupling, with no atom moved.", "The crystal has an inversion, which with time reversal keeps every level twofold, so no band's spins are split.", "Coordinates of k are in the reciprocal axes of the conventional cell.", "The remaining notes are on the crystal's structure and ground state.", "r²SCAN leaves the 4f electron of trivalent Ce at the Fermi level, which can make an insulator a metal. A partly filled 4f shell has several states in r²SCAN, and a calculation can end in one that is up to 0.1 eV per atom above the lowest."], "caution": "The crystal's structure or ground state is in some doubt; see the notes after the results.", "structure": {"cell": {"a": 7.013, "b": 12.149, "c": 7.036, "beta": 109.46}, "sites": [["Ca", "2a", 0, 0, 0], ["Ca", "4g", 0, 0.332, 0], ["Ce", "4h", 0, 0.1664, 0.5], ["Zr", "2d", 0, 0.5, 0.5], ["P", "4i", 0.2554, 0, 0.7286], ["P", "8j", 0.2369, 0.3394, 0.7291]], "relaxed_in": "r²SCAN", "starting_structure": "a calculated one from the Alexandria database"}, "values": {"r²SCAN_gap_without_the_coupling_eV": 0.61, "r²SCAN_gap_with_the_coupling_eV": 0.58, "valence_top_at": "Γ", "conduction_bottom_at": "zone-boundary point k = (0, 1, 0)", "valence_spin_splitting_meV": 0, "valence_spin_splitting_coefficient_α_eV_Å": 0, "conduction_spin_splitting_meV": 0, "conduction_spin_splitting_coefficient_α_eV_Å": 0}, "ground_state": {"method": "r²SCAN", "program": "dft", "energy_above_hull_meV_per_atom": 9, "magnetic_order": "none"}, "notes_on_the_results": {"notes": ["Without the coupling, the valence edge at Γ has three levels within 133 meV. With it, the second pair of levels there lies 35 meV lower than the first, and the third 153 meV lower. The closest fit to one threefold level has a split-off energy of 54 meV. That doesn't count as a value, since unrelated levels can fit an energy so far under their spread by chance.", "Without the coupling, the conduction edge isn't a threefold level that lies clear of the other bands, so it gets no split-off energy.", "The remaining notes are on the crystal's structure and ground state.", "At its size, the gap in r²SCAN is typically 20 to 40% too narrow, by our tests, and can be under half the real one.", "Its Ce comes out tetravalent, with no moment, which is doubtful in a compound without N, O, F or Cl: in our tests Ce was trivalent in all 30 such compounds that had a gap and a measured structure, though most of their formulas ask for that. So the real crystal, if it exists, may have moments on Ce, and then a narrower gap or none, whatever the method's usual error."]}, "run_times": {"this_property": ["r²SCAN+SOC single point with band energies (12 atoms, 4×4×4 k-mesh, with a search for the band edges over many further k-points): 39 s on 16 vCPUs (Intel Xeon)."]}}